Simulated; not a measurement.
{"formula": "CuSnF6", "space_group": "P-1", "property": "orbital make-up of the electronic states", "method": {"name": "r²SCAN, with Löwdin's projections of the states", "program": "our DFT code", "known_error": "In our tests on 61 crystals, our DFT code and VASP agreed within 0.05 eV on a centre and 1 point on a share nine times in ten, but another choice of orbitals often changes a share by 10 to 60% of itself, and typically moves a centre by 0.1 eV, or by 0.3 for an early metal's d and 0.7 for a metal's p."}, "notes": ["Our DFT code projects the states on free atoms' orbitals, made orthogonal by Löwdin's method, and our own script averages over energy, so counts and shares are approximate.", "A shell's centre is the mean energy of the middle 80% of its filled states, over all its element's atoms, and its marks are the means around their 10% and 90% points. Its count includes its share of the bonds, so a formally empty shell has one too.", "What a shell has below the lowest energy that is counted, as in the 2s bands of N, O and F, is left out, so its count can be short.", "Energies are from the valence-band top, and states are counted down to −12 eV, or −17 for Sn 5s. A shell may have gaps between its marks, so its centre is a mean and needn't be a level. Weight in a distant band can pull a mark far out, and the centre too.", "The shares of the highest filled and the lowest empty state are means over any states that are degenerate with them. Those within 0.3 eV can differ, since a flatter band nearby can outweigh that state.", "The rest of the states lies in shells that aren't named, such as most elements' outer s, or in no orbital, as between the atoms. Most metals' empty p shells aren't projected on, so their neighbours' counts and shares take in part of that weight.", "These states are calculated without spin–orbit coupling, which would split Sn 5p.", "The remaining notes are on the crystal's structure and ground state.", "r²SCAN can choose the wrong magnetic order, or give one to a crystal that really has none."], "caution": "The crystal's structure or ground state is in some doubt; see the notes after the results.", "values": {"filled_shells": {"Cu 3d": {"electrons_per_atom": 9.1, "centre_eV": -2.08, "lower_mark_eV": -5.1, "upper_mark_eV": -0.6}, "Sn 5s": {"electrons_per_atom": 0.5, "centre_eV": -8.15, "lower_mark_eV": -8.4, "upper_mark_eV": -5.7}, "Sn 5p": {"electrons_per_atom": 0.6, "centre_eV": -5.61, "lower_mark_eV": -6.8, "upper_mark_eV": -3.4}, "F 2p": {"electrons_per_atom": 5.6, "centre_eV": -4.12, "lower_mark_eV": -6.4, "upper_mark_eV": -2.7}}, "shares_within_0.3_eV_of_the_valence_band_top_percent": {"Cu 3d": 79, "F 2p": 17, "the rest": 3}, "shares_within_0.3_eV_of_the_conduction_band_bottom_percent": {"Cu 3d": 77, "F 2p": 18, "Sn 5s": 1, "Sn 5p": 1, "the rest": 3}, "shares_of_the_highest_filled_state_percent": {"Cu 3d": 78, "F 2p": 19, "the rest": 3}, "shares_of_the_lowest_empty_state_percent": {"Cu 3d": 77, "F 2p": 17, "Sn 5s": 2, "the rest": 4}}, "structure": {"cell": {"a": 5.023, "b": 5.081, "c": 5.404, "alpha": 63.18, "beta": 89.67, "gamma": 62.08}, "sites": [["Cu", "1a", 0, 0, 0], ["Sn", "1f", 0.5, 0, 0.5], ["F", "2i", 0.1212, 0.1247, 0.2484], ["F", "2i", 0.2434, 0.1371, 0.7518], ["F", "2i", 0.4057, 0.4703, 0.2645]], "relaxed_in": "r²SCAN", "starting_structure": "a measured one from the Crystallography Open Database"}, "ground_state": {"method": "r²SCAN", "program": "our DFT code", "energy_above_hull_meV_per_atom": 0, "magnetic_order": "antiferromagnetic"}, "notes_on_the_results": {"notes": ["The remaining notes are on the crystal's structure and ground state.", "Without a U, the gap in r²SCAN of a compound with moments on an open d shell can be several times too narrow."]}, "run_times": {"this_property": ["Our DFT code, r²SCAN single point with density of states (16 atoms, 90 k-points, 1,092-point k-mesh for the density of states, spin-polarised): 2.7 min on 16 vCPUs (Intel Xeon)."]}}